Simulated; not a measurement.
{"property": "XPS core-level shifts at a defect", "host": "silicon", "formula": "Si", "space_group": "Fd-3m", "defect": "Se on a site of Si", "symbol": "Se_Si(+2)", "charge": 2, "series": ["Core-level shifts of Se in silicon", "Core-level shifts of the host's atoms around a guest on a site of Si in silicon"], "method": "Every value is calculated by DFT, and not measured, in the plane-wave PAW program VASP 6.6.1. The cell has 216 sites, on a lattice from r²SCAN in our DFT code, with one mean-value k-point, a cutoff of 320 eV and the PAW files Se_GW and Si_GW. The start is the lowest state of this charge in an earlier search of many sites, shapes and spins, in r²SCAN and HSE06. Its relaxation is in the meta-GGA r²SCAN, as a closed shell. That state's bonds, charges and core levels are used to choose at most three atoms, within 5.5 Å of the defect. On that structure, r²SCAN, the screened hybrid HSE06 and the GGA PBEsol give each one's binding energy as the difference of two total energies (ΔSCF), without and with a whole core hole. Its electron leaves the cell, the valence electrons relax, and the atoms and the other core electrons are held. The hole has no spin, and there is no spin–orbit coupling. Such an energy holds a constant of the PAW file, so only its shift is given, from a reference in the same supercell. Our own code aligns each cell with the perfect one by its far atoms' core levels, and takes out the potential of a charged defect's images, as Kumagai and Oba's point charges (Phys. Rev. B 89, 195205) in the crystal's calculated static permittivity. The warm-ups start from neutral atoms' density, which in a charged cell draws a harmless warning from VASP's mixer (BRMIX).", "definitions": "A positive shift is to a higher binding energy. It's that between two peaks of one sample, with one Fermi level, in the limit of few defects. A defect that moves the Fermi level also moves all the peaks together, which isn't counted. A charged defect's own potential is counted, with no screening by free carriers or by a nearby defect of the other sign. The initial-state part is from the Kohn–Sham core level in the ground state, and the screening part is the rest, which is negative where the electrons screen the hole better than at the reference. The final state is the one that an SCF with a closed shell reached, and there are no satellites, widths or intensities. Few atoms lie beside a dilute defect, so a shift doesn't show that its peak could be seen. A small v is a vacancy.", "lab_check": "This method missed its lab check, whose mark was a mean miss of 25%. On 36 shifts of a host's atom with one or two known bonds changed, r²SCAN's mean miss was 0.63 eV, or 56% of the measured shifts' mean size (59% in HSE06 and 52% in PBEsol). Of the 34 that were measured at 0.3 eV or more, it gave 33 the right sign and 1 almost no shift, but it gave the smaller shift of Si–H in silicon the wrong sign. All are lines of O, C, Si, Ge or As, so no metal's line was checked, and none was measured at a lone defect in a bulk crystal. They are of the same bond at a surface, at an interface or in a film, where its strain, screening and charge differ. Our shift was too large in 13 of the 14 where our defect was charged (mostly O–H), and too small in 15 of the 22 where it was neutral. On 6 shifts between two forms of a guest, mostly in heavily doped or implanted samples, r²SCAN's mean miss was 2.55 eV (89%), with every sign right. Most of that miss is from two shifts in SiO₂ between forms of opposite charge, which it made about 2.5 times too large.", "known_error": "In our tests in r²SCAN, a cell about twice as large moved 35 shifts at 16 charged defects by a mean 0.02 eV (1.5% of their mean size) and at most 0.08, and 12 shifts at 6 neutral ones by a mean 0.04 eV (6%) and at most 0.15, at a deep defect in silicon. A cutoff of 600 eV with harder PAW files for the light elements moved 20 shifts by a mean 0.01 eV (0.7%). Like atoms' core levels in the perfect cells differ by up to 0.04 eV, and mostly by under 0.01, so a shift of under 0.1 eV means little. Searching 61 defects again, with three times the random moves, found a lower state at 7 of their 183 stable charges (4%).", "notes": ["With one k-point, atoms that should be alike beside a deep defect in silicon can differ in their places and shifts, and the most shifted of them is the one given. ", "In our tests on a few gas molecules, the frozen core of this PAW file for Si made Si 2p shifts about 10% larger than all-electron ΔSCF's in PySCF with bonds to F or Cl, and about 20% with bonds to O."], "lines": [{"line": "Se 3d", "atom": "Se1", "which": "the defect's own Se", "neighbours_in_r²SCAN": "4 Si at 2.51 Å", "against": "the line of Se_Si(0) in the same crystal", "note": "With the hole the lowest empty level lies only 0.03 eV in PBEsol above the highest filled one, at this k-point, and the far atoms feel only part of the charge that they do of a hole in the perfect crystal (73% in r²SCAN and 68% in PBEsol). So some charge may have fallen towards that hole, or another final state may lie close by, and this shift is less sure. With the hole in the reference the far atoms feel only part of the charge that they do of a hole in the perfect crystal (64% in r²SCAN, 72% in HSE06 and 62% in PBEsol). So some charge may have fallen towards that hole, or another final state may lie close by, and this shift is less sure.", "shift_eV": {"r²SCAN": 1.36, "HSE06": 1.43, "PBEsol": 1.22}, "agreement_between_methods": "The three methods agree on the sign. They span 0.21 eV, or 16% of their mean size.", "parts_in_r²SCAN_eV": {"initial_state": 1.25, "screening": 0.11}, "alignment_and_images_included_in_r²SCAN_eV": 0.41, "reference_sites_in_r²SCAN": [{"neighbours": "4 Si at 2.51 to 2.56 Å"}]}, {"line": "Si 2p", "atom": "Si3", "which": "the Si whose bonds the defect changes most, or one of several such, which is on or near a site of its own, 2.5 Å from the nearest part of the defect", "neighbours_in_r²SCAN": "3 Si at 2.35 Å and 1 Se at 2.51 Å", "against": "the line of Si in the perfect crystal", "note": "With the hole the lowest empty level lies only 0.08 eV in r²SCAN above the highest filled one, at this k-point, and the far atoms feel only part of the charge that they do of a hole in the perfect crystal (59% in r²SCAN). So some charge may have fallen towards that hole, or another final state may lie close by, and this shift is less sure.", "shift_eV": {"r²SCAN": 1.42, "HSE06": 1.55}, "no_value": {"PBEsol": "With the core hole, the far atoms feel about half of the usual charge or less, by a rough test of ours. So unless a filled defect level is only polarised, the valence band may have given the defect much of an electron, leaving a hole spread over the cell, whose energy this cell can't give."}, "agreement_between_methods": "The two methods agree on the sign. They span 0.13 eV, or 9% of their mean size.", "parts_in_r²SCAN_eV": {"initial_state": 1.51, "screening": -0.09}, "alignment_and_images_included_in_r²SCAN_eV": 0.42, "reference_sites_in_r²SCAN": [{"neighbours": "4 Si at 2.36 Å"}]}], "structure_in_r²SCAN": {"shape": "One Se lies on a 4-fold site of Si, with 4 Si at 2.51 Å.", "largest_force_eV_per_Å": 0.01, "triplet_above_the_closed_shell_at_this_structure_and_k_point_eV": 0.68, "nearest_and_most_shifted_atoms": {"columns": "atom, x, y and z (Å from the defect's middle), and initial-state shift (eV; Se 3d and Si 2p) from its own site in the perfect crystal, or for one of the defect's own atoms from its reference", "rows": ["Se1 0.000 0.000 0.000 +1.25", "Si2 -1.449 -1.449 1.449 +1.48", "Si3 1.454 -1.442 -1.454 +1.51", "Si4 1.454 1.454 1.442 +1.51", "Si5 -1.442 1.454 -1.454 +1.51", "Si6 -2.738 0.034 2.738 +0.63", "Si7 -2.738 -2.738 -0.035 +0.63", "Si8 0.035 -2.738 2.738 +0.63", "Si9 -0.027 2.744 2.736 +0.63", "Si10 -0.027 -2.736 -2.744 +0.63", "Si11 2.744 -0.027 2.736 +0.63", "Si12 -2.736 2.744 0.027 +0.63", "Si13 2.744 -2.736 0.028 +0.63", "Si14 -2.736 -0.027 -2.744 +0.63", "Si15 2.746 2.746 -0.039 +0.63", "Si16 2.746 0.039 -2.746 +0.63", "Si17 0.039 2.746 -2.746 +0.63"]}, "references": {"Se_Si(0)": "One Se lies on a 4-fold site of Si, with 4 Si at 2.51 to 2.56 Å."}, "primitive_cell_Å": ["0.0000 2.7221 -2.7221", "-2.7221 -2.7221 0.0000", "0.0000 2.7221 2.7221"], "supercell_matrix": [[-3, -6, -3], [-3, 0, 3], [-3, 0, -3]], "nearest_image_Å": 16.3}, "run_times": ["r²SCAN relaxation in VASP, with core levels and a triplet's single point, 2 runs (216 atoms): 715 to 902 s each on 16 vCPUs (AMD EPYC).", "r²SCAN relaxation of the perfect cell in VASP, with core levels and Bader charges (216 atoms): 466 s on 16 vCPUs (AMD EPYC).", "r²SCAN single point in VASP, and its Bader charges in critic2 (216 atoms): 447 s on 16 vCPUs (Intel Xeon).", "r²SCAN single points without a core hole and with each, in VASP, from a semilocal warm-up, 3 runs (216 atoms): 488 to 642 s each on 16 vCPUs (AMD EPYC, Intel Xeon).", "HSE06 single point without a core hole, in VASP, from a semilocal warm-up, 3 runs (216 atoms): 1,047 to 1,304 s each on 16 vCPUs (AMD EPYC).", "HSE06 single point with a core hole, in VASP, from a semilocal warm-up, 4 runs (216 atoms): 870 to 1,443 s each on 16 vCPUs (AMD EPYC).", "PBEsol single points without a core hole and with each, in VASP, from a semilocal warm-up, 3 runs (216 atoms): 297 to 455 s each on 16 vCPUs (AMD EPYC).", "PBEsol single point without a core hole, in VASP, from a semilocal warm-up (216 atoms): 156 s on 16 vCPUs (AMD EPYC)."]}